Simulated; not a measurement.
{"formula": "BaTaSe3", "space_group": "P6_3/mmc", "property": "optical response and colour of a metal", "method": {"name": "r²SCAN+rVV10", "program": "dft", "known_error": "In our tests on 21 metals, its reflectance near 633 nm missed the measured one by 4 percentage points in the median, but by 19 to 28 in copper, TiN and AuAl₂, and in an earlier test by 38 in VN."}, "notes": ["The spectrum is that of independent particles, without local fields or spin–orbit coupling. The free electrons' damping isn't calculated, but taken as 0.1 eV. The transitions between bands are smeared by 0.1 eV, and their lifetimes, which would smooth peaks and dips, are left out.", "A reflectance is a flat surface's at normal incidence, and the colour is that of its mirror reflection in daylight. They and ε are means over polarisations. The film is free-standing and has that mean ε, and the sunlight is AM1.5G. The sphere is far smaller than the wavelength, and a value for a range is a mean over photon energy.", "The lowest plasmon is taken as the first energy at which ε₁ rises through zero with an ε₂ under 2, or under 5 if that zero is sharp. The strongest peak of energy loss can lie far higher."], "structure": {"cell": {"a": 7.178, "c": 5.85}, "sites": [["Ba", "2c", "1/3", "2/3", 0.25], ["Ta", "2a", 0, 0, 0], ["Se", "6h", 0.8265, 0.653, 0.25]], "relaxed_in": "r²SCAN+rVV10", "starting_structure": "a calculated one from the Materials Project"}, "values": {"unscreened_plasma_energy_of_free_electrons_eV": 2.33, "least_unscreened_plasma_energy_over_polarisations_eV": 1.61, "polarisation_of_plasmon_and_onset": "along c", "lowest_plasmon_eV": 1.19, "interband_onset_eV": null, "width_of_clear_window_above_plasmon_eV": 0.0, "reflectance_percent": {"450 nm": 29, "550 nm": 33, "633 nm": 35, "650 nm": 35}, "permittivity_at_633_nm": {"ε1": 8.7, "ε2": 8.0}, "interband_ε2": {"0.5 eV": 13, "0.75 eV": 7.3, "1 eV": 4.1, "1.25 eV": 2.8, "1.5 eV": 3.3, "2 eV": 7.8, "3 eV": 6.1, "5 eV": 8.1}, "colour_CIELAB": {"L*": 64, "a*": 0, "b*": 6, "C*": 6}, "sunlight_absorbed_by_an_opaque_piece_percent": 68, "daylight_through_a_10_nm_film_percent": 44, "width_of_hyperbolic_range_eV": 0.12, "absorption_of_a_small_sphere_in_water_um2_per_um3": {"400 to 700 nm": 13, "700 to 1350 nm": 6.4}, "mean_interband_ε2_from_800_to_2500_nm": 5.5}, "ground_state": {"method": "r²SCAN+rVV10", "program": "dft", "energy_above_hull_meV_per_atom": 0, "magnetic_order": "none"}, "notes_on_the_results": {"notes": ["The free electrons' plasma energy is 2.33 eV (1.6 across c and 3.3 along c). The plasmon is given for light polarised along c, where the crystal conducts best. With the transitions between bands, the lowest plasmon lies at 1.19 eV, where that polarisation's ε₁ rises through zero and ε₂, with the free electrons' part, is 2.2. With such a loss a zero counts only if its width is under a fifth of its energy, and this one's width is 0.21 eV, which depends on the assumed damping. By axis, the lowest plasmons are: none under 8 eV (a zero at 0.59 eV is too damped) across c and 1.19 eV along c.", "Up to 8 eV, the mean ε₂ of the transitions between bands has local peaks of 8.9 at 2.3 eV, 9.0 at 4.8 eV and 9.0 at 6.4 eV. For light polarised along c, the ε₂ of the transitions between bands is already over 1 at 0.3 eV, the lowest energy that is looked at, so no onset is given. It is over 1 at the plasmon, so no clear window, in which it would stay under 1, opens there.", "At 633 nm, depending on the polarisation, it reflects 35% across c and 33% along c, a contrast of 2 points.", "Between 0.5 and 5 eV, a small sphere of it in water absorbs with its most prominent peak at 1.07 eV, where its cross-section for each volume is 15 μm² per μm³ and ε is −2.9 + 3.0i for the polarisation that absorbs most. By 5 eV that cross-section has risen further, to 38. The sphere's plasmon needs ε₁ near −3.5 and a small ε₂.", "From 0.94 eV to 1.06 eV the crystal is hyperbolic: ε₁ is negative for one polarisation and positive for another, and in both larger in size than ε₂. The loss matters least at 1.02 eV, where ε is 6.1 + 4.9i across c and −4.4 + 3.6i along c. Its lower end is set by the positive ε₁, and just beyond it ε is 5.4 + 5.4i across c. Its upper end is set by the negative ε₁, and just beyond it ε is −2.9 + 3.0i along c."]}, "run_times": {"this_property": ["r²SCAN+rVV10 single point with independent-particle optics (10 atoms, 288 k-points, 92 empty bands): 43 min on 4 vCPUs (AMD EPYC)."]}}